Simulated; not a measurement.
{"formula": "LiSrBi", "space_group": "Pnma", "property": "electric field gradients and quadrupole couplings", "method": {"name": "r²SCAN+rVV10", "program": "dft", "known_error": "In our tests on 74 crystals, 83 quadrupole couplings of various elements lay typically 10% from the measured ones, and within 25% four times in five, though small ones can be far off."}, "notes": ["The gradients are for atoms at rest. Vzz is the tensor's principal value of largest size. A coupling is the size of eQVzz/h, for the isotope's tabulated quadrupole moment Q (Stone, IAEA, INDC(NDS)-0833, 2021, and for Bi arXiv:2503.19488). The gradients are calculated with harder PAW data than usual, which can change the gradients at elements other than Bi by about a tenth.", "Spin–orbit coupling is left out, which can move the gradients at and beside Bi. In our tests it moved some heavy elements' by next to nothing, and Bi's in Bi₂Se₃ by over half.", "The remaining notes are on the crystal's structure and ground state.", "The ground state's two gaps alone don't show whether spin–orbit coupling has inverted the bands.", "Without spin–orbit coupling, the gap in r²SCAN+rVV10 of a compound of Pb, Bi or Po can be far wider than the real one, as it is in PbTe and Bi₂Te₃.", "With spin–orbit coupling a gap in r²SCAN+rVV10 is usually too narrow, unless the bands are inverted, so it needn't be nearer the real one than the gap without."], "caution": "The crystal's structure or ground state is in some doubt; see the notes after the results.", "structure": {"cell": {"a": 8.148, "b": 4.894, "c": 8.594}, "sites": [["Li", "4c", 0.1589, 0.25, 0.0753], ["Sr", "4c", 0.0038, 0.25, 0.7077], ["Bi", "4c", 0.276, 0.25, 0.4062]], "relaxed_in": "r²SCAN+rVV10", "starting_structure": "a calculated one from the Materials Project"}, "values": {"sites": {"Li": {"Vzz_1e21_V_per_m2": 0.04, "asymmetry": 0.57, "isotope": "7Li", "quadrupole_coupling_size_MHz": 0.038, "highest_NQR_line_MHz": 0.02}, "Sr": {"Vzz_1e21_V_per_m2": 1.71, "asymmetry": 0.29, "isotope": "87Sr", "quadrupole_coupling_size_MHz": 12.6, "highest_NQR_line_MHz": 2.09}, "Bi": {"Vzz_1e21_V_per_m2": 10.0, "asymmetry": 0.18, "Vzz_axis": "at 59° to its shortest bond (to Li)", "isotope": "209Bi", "quadrupole_coupling_size_MHz": 102, "highest_NQR_line_MHz": 17.0}}}, "ground_state": {"method": "r²SCAN+rVV10", "program": "dft", "energy_above_hull_meV_per_atom": 0, "magnetic_order": "none"}, "notes_on_the_results": {"notes": ["By Löwdin's projections, Bi's p orbital along the axis of Vzz holds 1.41 electrons, and the two across it 1.43 each on average. These counts move charge from anions to cations, so they compare only between sites with like neighbours, and to about 0.03 electron. In our tests an imbalance of under 0.2 electron followed the gradient poorly.", "The remaining notes are on the crystal's structure and ground state.", "Only estimates put some other structures of this formula higher, so one may still be lower. They rest partly on a stored DFT result in the DFT code's r²SCAN, shifted by a fit to the scale of the DFT code's r²SCAN+rVV10, and partly on a structure that a learned potential relaxed, and DFT didn't."]}, "run_times": {"this_property": ["r²SCAN+rVV10 single point with electric field gradients (12 atoms, 128 k-points, 800 eV cutoff): 53 s on 4 vCPUs (AMD EPYC).", "r²SCAN+rVV10 single point (12 atoms, 128 k-points): 33 s on 4 vCPUs (AMD EPYC).", "Together these used 5.7 vCPU-minutes."]}}